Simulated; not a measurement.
{"compound": "Mo(C6H8N)3", "formula": "C18H24MoN3", "g_per_mol": 378.4, "ligands_with_charges_guessed_from_their_bond_lengths": {"C6H8N": "Cc1ccc(C)[n-]1, bound 1 by 1 N, 2 by 4 C and 1 N"}, "crystal": "The start is a measured structure (at 100 K, Keith M. Wampler and Richard R. Schrock, 2008, doi:10.1021/ic801695j; COD 4306798). As it's used here, it's in P2_1/c and is made of molecules, with 8 C18H24MoN3 in a primitive cell.", "method": "Plane-wave PAW DFT in VASP 6.6.1, at 520 eV, without spin–orbit coupling. rev-vdW-DF2 relaxed the crystal, with its cell and in its starting symmetry unless a mode at Γ proved clearly unstable, and the free molecule. r²SCAN-D4, r²SCAN+rVV10 and, in all but the dearest crystals, PBE0-D4 are single points on those structures. The compound is taken to stay this crystal and to evaporate whole: melting, other crystal forms, the loss of a ligand and decomposition weren't calculated, so a value doesn't show that it can be sublimed. Each molecule is in a cube that keeps it over 9 Å from its images, with a dipole correction. The crystal's k-mesh is 2×1×1 for its energies, in a primitive cell of 12.9×14.6×18.8 Å, and repeats over at least 10.5 Å for its relaxation. PBE0's exact exchange is cut off at 7 Å in both phases. No larger or smaller molecule was tried in the vapour. Its vibrations weren't calculated, so it has no vapour pressure, and the crystal's stability is untested.", "known_errors": ["In a check against measurements, rev-vdW-DF2 met our marks for enthalpies and temperatures, but missed our mark for changes between like compounds. They're mostly halides, carbonyls, cyclopentadienyls and β-diketonates, with no amide or alkoxide. Some vibrations, single points and gases' shapes were redone after its first scores.", "On 69 measured crystals the enthalpy's mean error was 13% in rev-vdW-DF2, 13% in r²SCAN-D4, 19% in r²SCAN+rVV10 and 11% in PBE0-D4, with biases of +8%, +3%, +17% and +3%. Part of that is the measurements', as two of one compound differ by 13% on average, in the 39 that have several. In rev-vdW-DF2 the change between 92 like pairs was off by 14 kJ/mol (81% of its mean size), with the right sign in 40 of the 53 changes of 10 kJ/mol or more.", "On 29, the kelvins at which a measured pressure is reached were off by 8%, 12%, 8% and 12%, in that order of methods, and the pressures by a mean 1.0, 1.6, 1.0 and 1.7 powers of ten. For the 16 metal-organics, hypothetical packings included, log10 of the calculated pressure over the measured one averaged +1.2, +1.9, +0.1 and +2.4, and 9 M(acac)3's entropies of sublimation were 12 to 20% too high, which r²SCAN+rVV10's high enthalpies offset.", "Hypothetical packings were off by 24% in 25 enthalpies and 15% in 6 temperatures, in rev-vdW-DF2. The worst temperature, ZrBr4's, was off by -44%.", "A second DFT program, our DFT code, repeated 44 early crystals' static energies on the same structures. It differed by a mean 1.5% in r²SCAN+rVV10, but was always lower in rev-vdW-DF2: by 4 to 7% for compounds with carbon, and by up to 18% for halides.", "In small crystals, 680 eV (six tested) or finer grids (five) moved the static energies by 0.6% at most. Another 3 Å on the least vacuum and the mesh's least repeat (eleven) moved them by up to 0.3%, or 2% in SbI3. A larger cell for the vibrations moved six crystals' entropies by up to 1.6%, and their lowest optical modes by up to 7%, but in 39 whose first cell had forces of over 0.04 eV/Å it moved the entropy by up to 6%, and in 17 of those a low mode by 10 to 58%. ", "For a random 30 early molecules of over 35 atoms, a longer search of the gas's shapes, from another seed, gained at most 0.6 kJ/mol (0.3% of the static energy). "], "spin": {"net_unpaired_electrons": "1", "about": "The lowest that was found in r²SCAN, for the molecule in its starting shape. It's held in both phases, with the crystal's molecules parallel.", "others_in_kJ_per_mol_above_it": {"3": 228}}, "sublimation": [{"change": "Mo(C6H8N)3, crystal → Mo(C6H8N)3, gas", "static_energy_kJ_per_mol": {"rev-vdW-DF2": 126.6, "r²SCAN-D4": 115.7, "r²SCAN+rVV10": 131.9, "PBE0-D4": 115.1, "range": "16.8 kJ/mol, 14% of their mean size"}, "enthalpy_at_298_K_kJ_per_mol_guessed_as_2RT_less": {"rev-vdW-DF2": 121.6, "r²SCAN-D4": 110.8, "r²SCAN+rVV10": 127.0, "PBE0-D4": 110.1, "range": "16.9 kJ/mol, 14% of their mean size"}}], "parts_of_the_first_static_energy_kJ_per_mol": {"parting_the_rigid_molecules_in_rev-vdW-DF2": 132.6, "their_relaxing_in_the_gas_in_rev-vdW-DF2": -6.0, "the_D4_term_of_r²SCAN-D4": 72.8, "the_D4_term_of_PBE0-D4": 113.8}, "in_rev-vdW-DF2": {"mean_bonds_Å": {"measured": {"Mo–N": 2.228, "Mo–C": 2.305}, "relaxed_crystal": {"Mo–N": 2.227, "Mo–C": 2.305}, "gas": {"Mo–N": 2.216, "Mo–C": 2.304}}, "crystal": {"density_g_per_cm3": 1.499, "short_contacts_between_molecules_Å": {"N···H": 2.33, "H···H": 2.08, "C···H": 2.67}, "space_group": "P2_1/c", "hall_symbol": "-P 2ybc", "cell_Å_and_degrees": [14.648, 12.882, 18.844, 90.0, 109.443, 90.0], "fractional_sites": "Mo 0.1381 0.7087 0.8832; Mo 0.3676 0.1805 0.6525; N 0.0768 0.6093 0.7899; N 0.0046 0.6990 0.9197; N 0.2805 0.7193 0.8599; N 0.3471 0.2859 0.5624; N 0.3844 0.3133 0.7352; N 0.3443 0.0344 0.5788; C 0.0578 0.4810 0.7044; C 0.9838 0.5560 0.6740; C 0.1139 0.5152 0.7756; C 0.9972 0.6339 0.7275; C 0.2009 0.4647 0.8301; C 0.9416 0.7321 0.7228; C 0.0581 0.8652 0.9941; C 0.9744 0.5119 0.8839; C 0.2027 0.7188 0.7197; C 0.3581 0.7772 0.9949; C 0.1592 0.6927 0.0067; C 0.1334 0.5899 0.9775; C 0.1690 0.8508 0.8130; C 0.2100 0.8654 0.8927; C 0.0776 0.7587 0.9711; C 0.0381 0.5974 0.9259; C 0.2147 0.7624 0.7955; C 0.2805 0.7844 0.9201; C 0.3773 0.4141 0.4916; C 0.2832 0.3734 0.4533; C 0.4148 0.3589 0.5584; C 0.2662 0.2955 0.4984; C 0.5087 0.3738 0.6209; C 0.1771 0.2319 0.4866; C 0.4694 0.1898 0.8397; C 0.2600 0.4254 0.6444; C 0.3215 0.9330 0.6857; C 0.4167 0.1099 0.4876; C 0.2944 0.1671 0.7397; C 0.2334 0.2375 0.6853; C 0.4729 0.0479 0.6914; C 0.5013 0.0940 0.6327; C 0.3872 0.2168 0.7708; C 0.2907 0.3261 0.6859; C 0.3760 0.0098 0.6561; C 0.4215 0.0824 0.5654; H 0.0692 0.4090 0.6783; H 0.9272 0.5548 0.6191; H 0.2198 0.3943 0.8047; H 0.1892 0.4407 0.8827; H 0.2642 0.5170 0.8465; H 0.9736 0.7986 0.7022; H 0.9388 0.7547 0.7783; H 0.8666 0.7232 0.6845; H 0.0111 0.9097 0.9459; H 0.1259 0.9086 0.0195; H 0.0218 0.8600 0.0369; H 0.9319 0.5368 0.8264; H 0.0170 0.4428 0.8807; H 0.9240 0.4905 0.9139; H 0.2732 0.7223 0.7104; H 0.1493 0.7636 0.6752; H 0.1799 0.6370 0.7152; H 0.3691 0.6965 0.0155; H 0.3402 0.8259 0.0365; H 0.4272 0.8063 0.9910; H 0.2258 0.7148 0.0506; H 0.1795 0.5215 0.9935; H 0.1124 0.8981 0.7744; H 0.1966 0.9299 0.9251; H 0.4139 0.4770 0.4734; H 0.2335 0.3975 0.3987; H 0.5501 0.4373 0.6070; H 0.5550 0.3039 0.6322; H 0.4967 0.3927 0.6743; H 0.1247 0.2463 0.4302; H 0.1935 0.1480 0.4923; H 0.1406 0.2498 0.5280; H 0.5379 0.2195 0.8354; H 0.4756 0.1055 0.8495; H 0.4577 0.2253 0.8892; H 0.2435 0.4818 0.6825; H 0.1942 0.4148 0.5954; H 0.3175 0.4572 0.6252; H 0.2428 0.9430 0.6594; H 0.3406 0.9380 0.7472; H 0.3404 0.8539 0.6726; H 0.4100 0.0381 0.4544; H 0.4827 0.1507 0.4882; H 0.3536 0.1591 0.4592; H 0.2723 0.0937 0.7577; H 0.1576 0.2260 0.6510; H 0.5190 0.0351 0.7493; H 0.5712 0.1290 0.6379"}, "gas": {"Mo(C6H8N)3": {"search": "The learned potential OrbMol-v2 relaxed 32 shaken starts, with any groups turned, and no other isomer tried. DFT relaxed the shape that it has in the crystal's start, and the potential's lowest. They ended within 0.3 kJ/mol. One ring was then turned halfway to its next atom and it was relaxed again, which gained under 0.3 kJ/mol, if anything.", "ligand_atoms_at_bonding_distance": "Mo has 8 C and 3 N", "dipole_D_in_r²SCAN": 5.3, "structure_Å": "Mo 0.295 0.436 0.020; N -0.884 -1.307 -0.059; N -0.877 1.382 -1.681; N 1.538 -0.405 1.725; C -1.875 -3.191 -0.809; C -2.292 -2.969 0.532; C -1.010 -2.161 -1.149; C -1.674 -1.807 0.971; C -0.281 -1.953 -2.437; C -1.807 -1.134 2.298; C 1.083 2.899 -2.107; C -3.080 0.461 -0.928; C 1.538 -2.741 0.825; C 2.195 1.947 2.325; C -0.238 2.622 0.172; C -1.474 1.959 0.472; C 2.385 -0.611 -0.412; C 2.526 0.761 -0.020; C 0.094 2.268 -1.182; C -1.835 1.238 -0.688; C 1.803 -1.285 0.686; C 2.018 0.854 1.323; H -2.163 -4.013 -1.462; H -2.974 -3.581 1.120; H -0.680 -2.641 -3.197; H 0.803 -2.158 -2.351; H -0.387 -0.922 -2.813; H -2.328 -1.805 2.997; H -2.398 -0.200 2.244; H -0.828 -0.873 2.732; H 1.500 2.157 -2.803; H 1.904 3.376 -1.554; H 0.584 3.678 -2.709; H -3.565 0.182 0.016; H -3.777 1.088 -1.511; H -2.872 -0.452 -1.502; H 2.354 -3.191 1.416; H 1.499 -3.236 -0.154; H 0.590 -2.923 1.350; H 1.322 2.016 2.991; H 2.354 2.919 1.837; H 3.078 1.736 2.953; H 0.292 3.322 0.814; H -2.032 2.007 1.405; H 2.676 -1.053 -1.362; H 3.004 1.551 -0.595"}}}, "run_times": ["r²SCAN single point on a molecule, to choose its spin, in VASP, 2 runs (46 atoms): 197 to 265 s each on 16 vCPUs (AMD EPYC, Intel Xeon).", "rev-vdW-DF2 relaxation of a crystal and its cell in VASP, 2 runs (368 atoms): 8,250 to 10,942 s each on 32 vCPUs (Intel Xeon).", "single points on a crystal, up to r²SCAN+rVV10, in VASP (368 atoms): 3,928 s on 32 vCPUs (AMD EPYC).", "single points on a crystal, up to PBE0, in VASP (368 atoms): 25,569 s on 32 vCPUs (AMD EPYC).", "rev-vdW-DF2 single point on a molecule in its crystal's shape, in VASP, 2 runs (46 atoms): 164 to 415 s each on 16 vCPUs (AMD EPYC, Intel Xeon).", "a search of a molecule's shapes, with the learned potential OrbMol-v2 (46 atoms): 287 s on 8 vCPUs (AMD EPYC).", "rev-vdW-DF2 relaxation of a molecule in VASP, 3 runs (46 atoms): 1,213 to 2,918 s each on 16 vCPUs (AMD EPYC, Intel Xeon).", "single points on a molecule, up to r²SCAN+rVV10, in VASP (46 atoms): 1,010 s on 16 vCPUs (AMD EPYC).", "single points on a molecule, up to PBE0, in VASP (46 atoms): 561 s on 16 vCPUs (AMD EPYC)."]}